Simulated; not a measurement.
{"formula": "Ta2O3(SO3)2", "space_group": "P2_1/c", "property": "band gap under pressure", "method": {"name": "r²SCAN, from cells of slightly less and more volume with the shape and atoms relaxed, at 0 K", "program": "dft", "known_error": "In our tests of r²SCAN on nine mostly stiff crystals without moments, the gap's dE/d ln V was on average 1.0 eV from the measured one and its dE/dP 7 meV per GPa, though a soft crystal's error per GPa can be many times that."}, "notes": ["The slopes leave out spin–orbit coupling, which can change them.", "The remaining notes are on the crystal's structure and ground state.", "The gap in r²SCAN is typically 20 to 30% too narrow, by our tests."], "structure": {"cell": {"a": 7.218, "b": 7.39, "c": 14.059, "beta": 103.8}, "sites": [["Ta", "4e", 0.0543, 0.2046, 0.9309], ["Ta", "4e", 0.3756, 0.0014, 0.6045], ["S", "4e", 0.1539, 0.6027, 0.81], ["S", "4e", 0.4351, 0.0714, 0.8416], ["O", "2a", 0, 0, 0], ["O", "2d", 0.5, 0, 0.5], ["O", "4e", 0.0862, 0.5875, 0.6979], ["O", "4e", 0.1258, 0.0901, 0.3449], ["O", "4e", 0.1626, 0.6594, 0.06], ["O", "4e", 0.2235, 0.1988, 0.5451], ["O", "4e", 0.2887, 0.065, 0.9035], ["O", "4e", 0.3106, 0.0436, 0.7352], ["O", "4e", 0.3711, 0.6242, 0.8225], ["O", "4e", 0.4862, 0.2288, 0.3389]], "relaxed_in": "r²SCAN", "starting_structure": "a guess, made by putting other elements into another crystal's structure, and relaxing or resizing it with learned potentials"}, "values": {"gap_slope_with_pressure_meV_per_GPa": 63.9, "gap_slope_with_log_volume_eV": -4.66, "least_direct_gap_slope_with_log_volume_eV": -5.19, "hydrostatic_bulk_modulus_GPa": 72.9}, "ground_state": {"method": "r²SCAN", "program": "dft", "energy_above_hull_meV_per_atom": 0, "band_gap_eV": 3.0, "band_gap_with_spin_orbit_eV": 2.9, "magnetic_order": "none"}, "notes_on_the_results": {"notes": ["With 2% less and more volume (steps of 0.02 in ln V), and the shape and atoms relaxed, the pressure changes by +1.47 and −1.44 GPa, which is a bulk modulus of 72.9 GPa. Each 1% of volume changes a by 0.30%, b by 0.41% and c by 0.29%, and the angles too.", "The r²SCAN gap changes by +91 meV when squeezed and by −95 meV when stretched, so dE/d ln V is −4.66 eV and dE/dP is 63.9 meV per GPa.", "The least direct gap changes by +103 meV when squeezed and by −105 meV when stretched, so its dE/d ln V is −5.19 eV and its dE/dP is 71.2 meV per GPa."]}, "run_times": {"this_property": ["r²SCAN relaxation in a fixed cell, 9 runs (52 atoms, 60 k-points): from 21 s (3 steps) to 1.7 min (7 steps) on 16 vCPUs, summing to 11 min.", "r²SCAN single point with band energies, 3 runs (52 atoms, 18 k-points): from 10 s (bands at 28 k-points) to 29 s (bands at 26 k-points) on 16 vCPUs, summing to 67 s.", "Together these used 3.3 vCPU-hours."]}}